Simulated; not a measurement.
{"formula": "SrH2", "space_group": "P6_3/mmc", "property": "Seebeck coefficient against doping and temperature", "of": {"carriers": "holes"}, "method": {"name": "Boltzmann equation at a constant relaxation time, on HSE06's bands with spin–orbit coupling, as our own script fitted them to its levels and r²SCAN's", "program": "The DFT code and BoltzTraP2 26.3.1", "known_error": "In our only tests with gaps over 1 eV in r²SCAN, on three oxides and TiCoSb, whose gaps reach 2.2 eV, it fell short of all 14 measured coefficients, typically by a third."}, "notes": ["BoltzTraP2 interpolated the bands from 100 k-points that symmetry leaves distinct, and misses further points near the edges by about 1 meV.", "Each mass is that of one parabolic band with as many holes and the same conductivity or Seebeck coefficient.", "The values without an axis are for grains of all orientations side by side.", "While one sign of carrier conducts, the coefficient depends on how the relaxation time changes with energy, and not on its length. The second set of values has scattering in proportion to the density of states, which in doped crystals missed measurements by more, nearly always falling short, and sometimes had the wrong sign.", "The highest power factor is sought among the dopings of 10¹⁷ to 10²¹ per cm³ that give the coefficient the carriers' own sign, and leave the Fermi level within 0.5 eV of the gap.", "Doping only moves the Fermi level in the static crystal's bands, which is crude at 10²¹ per cm³. Phonon drag and polarons are left out, and whether the crystal can be so doped or so heated isn't calculated.", "The remaining notes are on the crystal's structure and ground state.", "A real form can lie above another if it is made at high pressure or temperature. DFT can also misrank two forms, as r²SCAN puts rutile above anatase, and hcp Co above bcc.", "The gap in r²SCAN is typically 20 to 30% too narrow, by our tests."], "caution": "Some of these results are doubtful; see the notes after them.", "values": {"net_doping_per_cm3": [1e+18, 1e+19, 1e+20, 1e+21], "seebeck_coefficient_microvolt_per_K": {"300 K": [418, 225, 69, null], "600 K": [500, 304, 124, null], "900 K": [548, 351, 163, null]}, "seebeck_coefficient_with_scattering_by_density_of_states_microvolt_per_K": {"300 K": [379, 190, 49, null], "600 K": [462, 266, 93, null], "900 K": [508, 311, 127, null]}, "seebeck_coefficient_by_axis_microvolt_per_K": {"a": {"300 K": [417, 224, 68, null], "600 K": [498, 302, 122, null], "900 K": [546, 349, 162, null]}, "c": {"300 K": [447, 252, 87, null], "600 K": [533, 335, 148, null], "900 K": [578, 380, 186, null]}}, "conductivity_over_relaxation_time_1e18_per_ohm_m_s": {"300 K": [0.084, 0.83, 7.9, null], "600 K": [0.081, 0.8, 7.7, null], "900 K": [0.077, 0.77, 7.4, null]}, "conductivity_over_relaxation_time_by_axis_1e18_per_ohm_m_s": {"a": {"300 K": [0.12, 1.2, 11, null], "600 K": [0.12, 1.1, 11, null], "900 K": [0.11, 1.1, 10, null]}, "c": {"300 K": [0.0088, 0.092, 1.2, null], "600 K": [0.011, 0.11, 1.3, null], "900 K": [0.012, 0.12, 1.3, null]}}, "fermi_level_below_the_valence_band_top_eV": {"300 K": [-0.06, 0.0, 0.13, null], "600 K": [-0.18, -0.05, 0.12, null], "900 K": [-0.31, -0.13, 0.09, null]}, "conductivity_mass_in_electron_masses": {"300 K": [0.34, 0.34, 0.36, null], "600 K": [0.35, 0.35, 0.37, null], "900 K": [0.36, 0.37, 0.38, null]}, "seebeck_mass_in_electron_masses": {"300 K": [0.56, 0.55, 0.51, null], "600 K": [0.53, 0.52, 0.5, null], "900 K": [0.51, 0.51, 0.5, null]}, "highest_power_factor_over_relaxation_time_1e10_W_per_m_K2_s": {"300 K": 4.9, "600 K": 12, "900 K": 20}, "doping_at_that_power_factor_per_cm3": {"300 K": 3e+19, "600 K": 7e+19, "900 K": 1e+20}, "seebeck_coefficient_at_that_power_factor_microvolt_per_K": {"300 K": 145, "600 K": 148, "900 K": 152}, "gap_of_these_bands_eV": 2.17}, "structure": {"cell": {"a": 4.107, "c": 5.698}, "sites": [["Sr", "2c", "1/3", "2/3", 0.25], ["H", "2a", 0, 0, 0], ["H", "2d", "1/3", "2/3", 0.75]], "relaxed_in": "r²SCAN", "starting_structure": "a calculated one from the Materials Project"}, "ground_state": {"method": "r²SCAN", "program": "dft", "energy_above_hull_meV_per_atom": 45, "magnetic_order": "none"}, "notes_on_the_results": {"notes": ["The bands are r²SCAN's, corrected by a fit to HSE06's own levels at 63 k-points. Near the edges the fit misses a point that is left out of it by about 1 meV, on average.", "The bands have a gap of 2.17 eV, against a gap of 1.81 eV in r²SCAN with spin–orbit coupling.", "Within 0.3 eV of their top, the valence bands have maxima at Γ (one valley).", "A null Seebeck coefficient at one doping is where the Fermi level would lie over 0.5 eV beyond the gap, which wasn't calculated.", "The remaining notes are on the crystal's structure and ground state.", "The crystal lies 45 meV per atom above another structure of this formula, a measured one (COD 4030810) in space group Pnma."]}, "run_times": {"this_property": ["r²SCAN+SOC single point with band energies, 4 runs (6 atoms, 144 k-points): from 8 s (bands at 15 k-points) to 16 s (bands at 48 k-points) on 4 vCPUs (Intel Xeon), summing to 42 s.", "r²SCAN+SOC single point with band energies (6 atoms, 144 k-points, bands at 71 k-points): 6 s on 16 vCPUs (Intel Xeon).", "Gaussian-process model of a hybrid's correction to the bands, 3 runs: 1 s each on 4 vCPUs (AMD EPYC), summing to 3 s.", "HSE06+SOC single point with band energies, 2 runs (6 atoms, 100 k-points, light settings): 37 s (bands at 20 k-points) and 41 s (bands at 28 k-points) on 16 vCPUs (Intel Xeon).", "BoltzTraP2, band interpolation and Boltzmann transport (6 atoms, 4 bands, 100 irreducible k-points): 5 s on 4 vCPUs (AMD EPYC).", "BoltzTraP2, band interpolation and search for valleys (6 atoms, 4 bands, 100 irreducible k-points): 3 s on 4 vCPUs (AMD EPYC).", "Together these used 26 vCPU-minutes."]}}